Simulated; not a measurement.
{"formula": "CaC", "space_group": "C2/m", "property": "band gap", "method": {"name": "HSE06, without phonons or spin–orbit coupling", "program": "dft", "known_error": "In our tests HSE06 closed several narrow gaps, of up to 0.3 eV, and an optical one of 0.75 eV. A zero can also be false where the real crystal has a lower symmetry."}, "values": {"band_gap_eV": 0.0}, "structure": {"cell": {"a": 7.187, "b": 3.73, "c": 7.389, "beta": 116.11}, "sites": [["Ca", "4i", 0.2346, 0, 0.2341], ["C", "4i", 0.4534, 0, 0.0564]], "relaxed_in": "r²SCAN+rVV10", "starting_structure": "a calculated one from the Open Quantum Materials Database"}, "ground_state": {"method": "r²SCAN+rVV10", "program": "dft", "energy_above_hull_meV_per_atom": 130, "band_gap_eV": 0.0, "magnetic_order": "none"}, "run_times": {"this_property": ["HSE06 single point with band energies (4 atoms, 192 k-points, bands at 7 k-points): 13 s on 16 vCPUs (AMD EPYC)."]}}